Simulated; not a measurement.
{"formula": "Pb3SbBr3", "space_group": "P2_1/m", "property": "relaxed structure and formation energy", "method": {"name": "r²SCAN+rVV10", "program": "dft", "known_error": "On layered crystals in our tests, it missed measured formation enthalpies by 0.08 eV per atom and volumes by 1.9% on average. Its competing phases and elements may have used any of our builds. Put on one zero, their energies agreed within 0.13 meV per atom in nine of ten, but about one magnetic run in fifty ended in another state."}, "notes": ["The values with spin–orbit coupling rest on a further run, with no atom moved. All the others leave it out. In our tests on four compounds of Pb, formation energies lay 0.12 eV per atom below measured enthalpies on average without the coupling, and 0.03 below with it.", "The hull is built from a list of measured and predicted phases of these elements, in the same method. Most of those were relaxed by a learned potential and then loosely by DFT, which in a few left the potential's cell as it was.", "Without spin–orbit coupling, which lowers free atoms of Tl, Pb, Bi and Po, the cohesive energy is too high.", "A label such as Pb1 counts that element's sites, in the structure's order.", "The formation energy is relative to fcc Pb, rhombohedral Sb and solid Br₂.", "Our list of phases has no other structure of this formula, so none was compared.", "Its two gaps alone don't show whether spin–orbit coupling has inverted the bands.", "Without spin–orbit coupling, the gap in r²SCAN+rVV10 of a compound of Pb, Bi or Po can be far wider than the real one, as it is in PbTe and Bi₂Te₃.", "With spin–orbit coupling a gap in r²SCAN+rVV10 is usually too narrow, unless the bands are inverted, so it needn't be nearer the real one than the gap without."], "caution": "Some of these results are doubtful; see the notes after them.", "values": {"formation_energy_eV_per_atom": -0.671, "energy_above_hull_meV_per_atom": 29, "cohesive_energy_eV_per_atom": 3.04, "band_gap_eV": 0.9, "gap_is_direct": false, "least_direct_gap_eV": 0.93, "density_g_per_cm3": 6.68, "volume_Å3_per_atom": 34.9, "magnetic_order": "none", "formation_energy_with_spin_orbit_eV_per_atom": -0.593, "band_gap_with_spin_orbit_eV": 0.29, "least_direct_gap_with_spin_orbit_eV": 0.3, "dimensions_of_bonding": 2, "is_polar": false, "nearest_neighbours_Å": {"Pb–Br": 3.0, "Pb–Sb": 3.1}, "neighbours": {"Pb1": "3 Sb (2 at 3.10 and 1 at 3.16 Å) and 3 Br (1 at 3.15 and 2 at 3.24 Å)", "Pb2": "6 Br (4 at 3.06 to 3.13 and 2 at 3.56 to 3.63 Å) and 1 Sb at 3.10 Å", "Pb3": "4 Br (1 at 3.00, 1 at 3.13 and 2 at 3.26 Å) and 2 Sb at 3.11 Å [PbBr₄, with angles of 88, 89, 92 and 180°]", "Sb": "6 Pb (3 at 3.10, 2 at 3.11 and 1 at 3.16 Å) [octahedron, angles 83 to 95°]", "Br1 and Br2": "4 Pb (3 at 3.00 to 3.15 and 1 at 3.56 to 3.63 Å)", "Br3": "5 Pb (1 at 3.13, 2 at 3.24 and 2 at 3.26 Å)"}, "lowest_mixture_of_other_formulas": [{"formula": "Pb2SbBr", "space_group": "R-3m", "share_of_atoms": 0.571, "formation_energy_eV_per_atom": -0.434, "structure_is_from": "Alexandria"}, {"formula": "PbBr2", "space_group": "Pnma", "share_of_atoms": 0.429, "formation_energy_eV_per_atom": -1.055, "structure_is_from": "the Materials Project"}], "energy_above_that_mixture_meV_per_atom": 29}, "structure": {"cell": {"a": 8.814, "b": 4.565, "c": 12.359, "beta": 100.67}, "sites": [["Pb", "2e", 0.0798, 0.25, 0.381], ["Pb", "2e", 0.217, 0.25, 0.8963], ["Pb", "2e", 0.6013, 0.25, 0.3692], ["Sb", "2e", 0.1627, 0.25, 0.6409], ["Br", "2e", 0.0174, 0.25, 0.1217], ["Br", "2e", 0.5454, 0.25, 0.1225], ["Br", "2e", 0.6613, 0.25, 0.6269]], "relaxed_in": "r²SCAN+rVV10", "before_relaxation": {"source": "a calculated one from the Alexandria database", "space_group": "P2_1/m", "cell": {"a": 9.149, "b": 4.57, "c": 12.828, "beta": 94.23}, "sites": [["Pb", "2e", 0.0987, 0.25, 0.3846], ["Pb", "2e", 0.1563, 0.25, 0.8777], ["Pb", "2e", 0.6256, 0.25, 0.3667], ["Sb", "2e", 0.1383, 0.25, 0.6315], ["Br", "2e", 0.0743, 0.25, 0.129], ["Br", "2e", 0.6169, 0.25, 0.126], ["Br", "2e", 0.6384, 0.25, 0.6097]]}}, "notes_on_the_results": {"notes": ["DFT reaches this structure both by itself and after a learned potential has taken the relaxation's first steps. No distortion of lower symmetry was looked for, except any that an order of spins or orbitals brings, so the crystal may be unstable against one.", "The crystal's relaxation moved far from the starting structure.", "Through its 3 Br, Pb1 shares an edge with 1 Pb, and corners with 9 Pb (Pb–Br–Pb 88 to 179°). Through its 6 Br, Pb2 shares edges with 6 Pb, and corners with 6 Pb (Pb–Br–Pb 94 to 141°). Through its 4 Br, Pb3 shares edges with 3 Pb, and corners with 9 Pb (Pb–Br–Pb 88 to 179°). That count leaves out Sb.", "The strongest bonds, judged by their lengths, form layers, and the shortest contact between those is Pb–Br at 3.56 Å.", "No moments survive from a start with parallel spins.", "The band gap is indirect, from a point near k = (0.15, 0, −0.41) to a point near k = (0.08, 0, −0.05). At their nearest, the two edges' k-points lie 0.18 Å⁻¹ apart. The least direct gap lies at a point near k = (0.12, 0, −0.18). Here k is in the reciprocal axes of the conventional cell."]}, "run_times": {"relaxation_and_ground_state": ["The learned potential PET-MAD, first guess at the structure, which DFT may not use (14 atoms): 19 s on 4 vCPUs (AMD EPYC).", "r²SCAN+rVV10 single point, 3 runs (14 atoms, 24 k-points): from 13 s to 53 s (both of those: spin-polarised) on 4 vCPUs, summing to 81 s.", "r²SCAN+rVV10 relaxation, 4 runs (14 atoms): from 16 s (16 k-points, 7 steps) to 43 s (24 k-points, 8 steps) on 4 vCPUs (Intel Xeon), summing to 1.9 min.", "r²SCAN+rVV10 relaxation (14 atoms, 80 k-points, 2 steps): 3 s on one H100 GPU.", "r²SCAN+rVV10 single point with band energies, 3 runs (14 atoms, 48 k-points): from 28 s (bands at 16 k-points) to 54 s (bands at 109 k-points) on 4 vCPUs, summing to 1.9 min.", "r²SCAN+rVV10+SOC single point with band energies (14 atoms, 24 k-points, bands at 16 k-points): 47 s on 4 vCPUs (Intel Xeon 6975P-C).", "r²SCAN+rVV10+SOC single point with band energies (14 atoms, 24 k-points, with a search for the band edges over many further k-points): 3 s on one H100 GPU.", "Together these used 25 vCPU-minutes and 6 s of an H100."]}}